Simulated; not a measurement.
{"formula": "SrCa3Pd8", "space_group": "R3m", "property": "orbital make-up of the electronic states", "method": {"name": "r²SCAN, with Löwdin's projections of the states", "program": "our DFT code", "known_error": "In our tests on 61 crystals, our DFT code and VASP agreed within 0.05 eV on a centre and 1 point on a share nine times in ten, but another choice of orbitals often changes a share by 10 to 60% of itself, and typically moves a centre by 0.1 eV, or by 0.3 for an early metal's d and 0.7 for a metal's p."}, "notes": ["Our DFT code projects the states on free atoms' orbitals, made orthogonal by Löwdin's method, and our own script averages over energy, so counts and shares are approximate.", "A shell's centre is the mean energy of the middle 80% of its filled states, over all its element's atoms, and its marks are the means around their 10% and 90% points. Its count includes its share of the bonds, so a formally empty shell has one too.", "Energies are from the Fermi level, and states are counted down to −12 eV. A shell may have gaps between its marks, so its centre is a mean and needn't be a level. Weight in a distant band can pull a mark far out, and the centre too.", "Densities of states are of both spins, and are converged to about 5%, except beside narrow peaks and in dips. Those at the Fermi level are averaged over about 0.1 eV, so beside a steep edge they take in its tail.", "The rest of the states lies in shells that aren't named, such as most elements' outer s, or in no orbital, as between the atoms. Most metals' empty p shells aren't projected on, so their neighbours' counts and shares take in part of that weight.", "The empty d shells of Sr and Ca are projected on for the shares, and not for the counts.", "The d shells of Sr and Ca are wide enough to take in part of the neighbours' states, so their weight at the Fermi level can be too high."], "values": {"filled_shells": {"Pd 4d": {"electrons_per_atom": 9.5, "centre_eV": -2.77, "lower_mark_eV": -4.2, "upper_mark_eV": -1.2}}, "states_at_the_fermi_level_per_eV_per_atom": 0.51, "mean_states_per_eV_per_atom_in_ranges_from_the_fermi_level": {"−1.5 to 0 eV": 0.66, "−0.3 to 0 eV": 0.44, "0 to 0.3 eV": 0.45, "0 to 1.5 eV": 0.41}, "shares_at_the_fermi_level_percent": {"Pd 4d": 59, "Ca 3d": 7, "Sr 4d": 4, "the rest": 30}, "states_at_the_fermi_level_per_eV_per_atom_of_its_element": {"Sr 4d": 0.24, "Ca 3d": 0.15, "Pd 4d": 0.45}}, "structure": {"cell": {"a": 5.457, "c": 26.739}, "sites": [["Sr", "3a", 0, 0, 0], ["Ca", "3a", 0, 0, 0.1259], ["Ca", "3a", 0, 0, 0.499], ["Ca", "3a", 0, 0, 0.623], ["Pd", "3a", 0, 0, 0.3119], ["Pd", "3a", 0, 0, 0.8122], ["Pd", "9b", 0.1664, 0.8336, 0.3966], ["Pd", "9b", 0.1673, 0.8327, 0.8944]], "relaxed_in": "r²SCAN", "starting_structure": "a calculated one from the Alexandria database"}, "ground_state": {"method": "r²SCAN", "program": "our DFT code", "energy_above_hull_meV_per_atom": 5, "magnetic_order": "none"}, "notes_on_the_results": {"notes": ["Within 1.5 eV of the Fermi level the density of states, per eV and atom and averaged over about 0.1 eV, is highest (1.33) at −1.30 eV. Within 1.5 eV of the Fermi level it is lowest (0.27) at +0.70 eV."]}, "run_times": {"this_property": ["Our DFT code, r²SCAN single point with density of states, 2 runs (12 atoms, 8×8×8 k-mesh, 14×14×14 k-mesh for the density of states): 83 to 88 s each on 16 vCPUs (AMD EPYC).", "Of these, the runs added for the analysis of the shells (methods run: r²SCAN) used 22 vCPU-minutes.", "Of these, the runs added for the analysis of the Fermi level (methods run: r²SCAN) used 23 vCPU-minutes.", "A calculation may also rest on runs that weren't added for it."]}}